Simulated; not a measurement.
{"formula": "BaUTiO6", "space_group": "P2_1/c", "property": "refractive index and optical absorption", "method": {"name": "r²SCAN with spin–orbit coupling, by independent particles, with the shift that would give HSE06's gap without the coupling, and without excitons, local fields or phonons", "program": "dft", "known_error": "In our tests it missed 15 measured gaps of compounds of Tl, Pb or Bi by 0.4 eV on average, mostly too low, and eight refractive indices were 4% too high."}, "notes": ["Each transition is smeared by 0.1 eV, which limits how well an onset is placed.", "The onsets share the error of HSE06's gap.", "The remaining notes are on the crystal's structure and ground state.", "Where empty 5f levels set the gap, that in r²SCAN can be far narrower than a hybrid functional's, and we haven't tested it against measurement.", "With spin–orbit coupling a gap in r²SCAN is usually too narrow, so it needn't be nearer the real one than the gap without."], "caution": "Some of these results are doubtful; see the notes after them.", "values": {"refractive_index_at_long_wavelengths": 1.99, "electronic_permittivity": 3.95, "refractive_index_at_589_nm": 2.04, "refractive_index_at_589_nm_by_polarisation": {"along b": 2.0, "at 25° from c": 2.03, "at 11° from a": 2.09}, "birefringence_at_long_wavelengths": 0.104, "birefringence_at_589_nm": 0.088, "abbe_number": 24, "onset_of_direct_absorption_at_1_per_μm_eV": 3.6, "onset_above_band_gap_eV": 0.05, "onset_of_direct_absorption_at_10_per_μm_eV": 4.06, "direct_absorption_at_589_nm_per_μm": 0, "efficiency_of_an_ideal_solar_cell_0.5_μm_thick_by_direct_absorption_percent": 0.8}, "structure": {"cell": {"a": 6.489, "b": 8.605, "c": 10.25, "beta": 103.37}, "sites": [["Ba", "4e", 0.0374, 0.2335, 0.3418], ["U", "4e", 0.4764, 0.0178, 0.178], ["Ti", "4e", 0.3857, 0.6515, 0.951], ["O", "4e", 0.1214, 0.6613, 0.9475], ["O", "4e", 0.1861, 0.0418, 0.1271], ["O", "4e", 0.2332, 0.0099, 0.7635], ["O", "4e", 0.4169, 0.7151, 0.7774], ["O", "4e", 0.4266, 0.0612, 0.3875], ["O", "4e", 0.4903, 0.1509, 0.9868]], "relaxed_in": "r²SCAN", "starting_structure": "a measured one from the Crystallography Open Database"}, "ground_state": {"method": "r²SCAN", "program": "dft", "energy_above_hull_meV_per_atom": 0, "magnetic_order": "none"}, "notes_on_the_results": {"notes": ["Every transition is moved up by 1.57 eV, which without the coupling would make the least direct gap 3.89 eV, as in HSE06. The coupling narrows r²SCAN's least direct gap by 0.30 eV, to 2.03 eV, which the shift makes 3.60 eV. It narrows r²SCAN's band gap by 0.32 eV, and the same change turns the 3.87 eV in HSE06 into 3.55 eV.", "Some polarisation reaches 1 per μm at 3.60 eV, and at 4.19 eV all of them do, a spread of 0.59 eV. The first polarisation lies along b and the last perpendicular to the bc plane, 90° apart.", "Up to 11 eV, the mean ε₂, smoothed by 0.1 eV, has peaks of 1.8 at 4.8 eV and 4.3 at 9.3 eV.", "Without the coupling, by the same functional and shift, absorption would reach 1 per μm at 4.02 eV, which is 0.15 eV above its band gap of 3.87 eV; the spread between polarisations would be 0.40 eV; the index at 589 nm would be 2.04; the Abbe number would be 25.3; a film's efficiency would be 0.0%.", "With an empty 5f shell, the real absorption can begin far under HSE06's gap. UO₃'s begins about 1 eV under it (Wei et al., Chem. Sci. 16, 6744, 2025), and uranyl salts absorb from 2.5 eV (Skrodzki et al., Sci. Rep. 8, 11629, 2018), though our HSE06 gives UO₂F₂ a gap of 5.0 eV. r²SCAN misplaces the f levels of uranium, so the transitions from or to them are unreliable.", "A uranyl group also absorbs light from about 2.5 eV (Skrodzki et al., 2018, Sci. Rep. 8, 11629), by an excitation within the group, which a band gap leaves out.", "The remaining notes are on the crystal's structure and ground state.", "The ground state's band edges weren't searched for again with spin–orbit coupling, so its gap with that may be too wide."]}, "run_times": {"this_property": ["r²SCAN single point (36 atoms, 24 k-points): 30 s on 4 vCPUs (AMD EPYC).", "HSE06 single point with band energies (36 atoms, 24 k-points, bands at 5 k-points): 7.7 min on 32 vCPUs (AMD EPYC).", "r²SCAN+SOC single point with band energies (36 atoms, 24 k-points, with a search for the band edges over many further k-points): 52 s on 16 vCPUs (AMD EPYC).", "r²SCAN+SOC single point with independent-particle optics (36 atoms, 36 k-points, 288-point k-mesh for the optics, 406 empty bands): 96 min on 32 vCPUs (AMD EPYC).", "r²SCAN single point with independent-particle optics, 2 runs (36 atoms, 36 k-points, 347 bands): 96 s (k·p interpolation between the k-points) and 2.3 min (288-point k-mesh for the optics) on 16 vCPUs.", "Together these used 57 vCPU-hours."]}}